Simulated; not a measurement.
{"formula": "Hf2MnRh", "space_group": "P4/mmm", "property": "optical response and colour of a metal", "method": {"name": "r²SCAN", "program": "dft", "known_error": "In our tests on 21 metals, its reflectance near 633 nm missed the measured one by 4 percentage points in the median, but by 19 to 28 in copper, TiN and AuAl₂, and in an earlier test by 38 in VN."}, "notes": ["The spectrum is that of independent particles, without local fields or spin–orbit coupling. The free electrons' damping isn't calculated, but taken as 0.1 eV. The transitions between bands are smeared by 0.1 eV, and their lifetimes, which would smooth peaks and dips, are left out.", "A reflectance is a flat surface's at normal incidence, and the colour is that of its mirror reflection in daylight. They and ε are means over polarisations. The film is free-standing and has that mean ε, and the sunlight is AM1.5G. The sphere is far smaller than the wavelength, and a value for a range is a mean over photon energy. The dip is the lowest clear local minimum from 390 to 750 nm, and its place is only rough.", "The lowest plasmon is taken as the first energy at which ε₁ rises through zero with an ε₂ under 2, or under 5 if that zero is sharp. The strongest peak of energy loss can lie far higher. Over 8 eV ε₁ often grazes zero, so the plasmon can be many eV wide, and another zero could have counted. Its energy hasn't been tested against measurement."], "caution": "The crystal's structure or ground state is in some doubt; see the notes after the results.", "values": {"unscreened_plasma_energy_of_free_electrons_eV": 4.39, "least_unscreened_plasma_energy_over_polarisations_eV": 3.78, "polarisation_of_plasmon_and_onset": "along c", "lowest_plasmon_eV": 13.53, "interband_onset_eV": null, "reflectance_percent": {"450 nm": 55, "550 nm": 55, "633 nm": 50, "650 nm": 51}, "permittivity_at_633_nm": {"ε1": 9.5, "ε2": 22}, "dip_in_reflectance": {"wavelength_nm": 630, "reflectance_percent": 50}, "interband_ε2": {"0.5 eV": 25, "0.75 eV": 25, "1 eV": 25, "1.25 eV": 21, "1.5 eV": 24, "2 eV": 22, "3 eV": 18, "5 eV": 11}, "colour_CIELAB": {"L*": 78, "a*": -3, "b*": 0, "C*": 3}, "sunlight_absorbed_by_an_opaque_piece_percent": 45, "daylight_through_a_10_nm_film_percent": 17, "width_of_hyperbolic_range_eV": 0.0, "absorption_of_a_small_sphere_in_water_um2_per_um3": {"400 to 700 nm": 11, "700 to 1350 nm": 4.8}, "mean_interband_ε2_from_800_to_2500_nm": 24}, "structure": {"cell": {"a": 4.498, "c": 3.237}, "sites": [["Hf", "2e", 0, 0.5, 0.5], ["Mn", "1a", 0, 0, 0], ["Rh", "1c", 0.5, 0.5, 0]], "relaxed_in": "r²SCAN", "starting_structure": "a calculated one from the Open Quantum Materials Database"}, "ground_state": {"method": "r²SCAN", "program": "dft", "energy_above_hull_meV_per_atom": 59, "magnetic_order": "none"}, "notes_on_the_results": {"notes": ["The free electrons' plasma energy is 4.39 eV (3.8 across c and 5.4 along c). The plasmon is given for light polarised along c, where the crystal conducts best. That polarisation's ε₁ first rises through zero at 1.24 eV, but with an ε₂ of 20 that is too damped to count as a plasmon. The lowest zero that is sharp, or has little loss, is the plasmon at 13.53 eV.", "Up to 8 eV, the mean ε₂ of the transitions between bands has local peaks of 27 at 2.3 eV and 15 at 5.8 eV. For light polarised along c, the ε₂ of the transitions between bands is already over 1 at 0.3 eV, the lowest energy that is looked at, so no onset is given. A clear window, in which it stays under 1 just above the plasmon, is looked for only where the plasmon lies under 5 eV.", "The absorption of a small sphere of it in water has no strong, clear peak between 0.5 and 5 eV, but rises to 42 μm² per μm³ by 5 eV. The sphere's plasmon needs ε₁ near −3.5 and a small ε₂.", "From 0.62 eV to 1.24 eV, ε₁ is negative for one polarisation and positive for another, and that is the widest of several such stretches. But to count as hyperbolic it has to be larger in size than ε₂ in both, and no such range is 0.05 eV wide. Within that stretch it comes nearest at 1.03 eV, where ε is 9.2 + 28i across c and −7.5 + 22i along c.", "The remaining notes are on the crystal's structure and ground state.", "Another structure of this formula, one from OQMD in space group P4/mmm too but with its atoms arranged differently, lies 55 meV per atom below the crystal."]}, "run_times": {"this_property": ["r²SCAN single point with independent-particle optics (4 atoms, 882 k-points, 441-point k-mesh for the optics, 85 bands, k·p interpolation between the k-points): 66 s on 4 vCPUs (Intel Xeon)."]}}